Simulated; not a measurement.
{"formula": "Sr4SbSe2", "space_group": "Cmcm", "property": "plasma frequency and Fermi velocity", "method": {"name": "r²SCAN+rVV10", "program": "The DFT code and BoltzTraP2 26.3.1", "known_error": "In our tests on 28 metals, its plasma frequencies missed the measured ones by 13% in the median and were mostly too high, most of all in the magnets Fe and FeSn, at 1.7 and 2.6 times the measured."}, "notes": ["These are the figures of the magnetic order that is given, and can change much with that order.", "The remaining notes are on the crystal's structure and ground state.", "r²SCAN+rVV10 can give a metal moments that are too large, or that the real one lacks, and can choose the wrong order."], "caution": "Some of these results are doubtful; see the notes after them.", "values": {"plasma_frequency_eV": null, "rms_fermi_velocity_1e5_m_per_s": null, "resistivity_times_mean_free_path_1e-16_ohm_m2": null, "spin_polarisation_of_current_percent": null}, "structure": {"cell": {"a": 4.529, "b": 14.444, "c": 14.838}, "sites": [["Sr", "4a", 0, 0, 0], ["Sr", "4c", 0, 0.4448, 0.25], ["Sr", "8f", 0, 0.2706, 0.625], ["Sb", "4c", 0, 0.1118, 0.25], ["Se", "8f", 0, 0.3661, 0.0566]], "relaxed_in": "r²SCAN+rVV10", "starting_structure": "a calculated one from the Alexandria database"}, "ground_state": {"method": "r²SCAN+rVV10", "program": "dft", "energy_above_hull_meV_per_atom": 71, "magnetic_order": "ferromagnetic", "kind_of_order_is_decided_in_this_method": false}, "notes_on_the_results": {"notes": ["BoltzTraP2 interpolated the bands from 220 irreducible k-points. The sums over the Fermi surface are at 300 K, without spin–orbit coupling. The plasma frequency is Drude's, unscreened. All electrons are taken to have one mean free path λ, which isn't calculated. Correlations that make electrons heavier are left out. The figures below failed a check, so they are only a guide, and aren't given as values.", "The plasma frequency is 0.18 eV along b, 0.18 along a and 0.17 along c, with a root mean square of 0.18. The root-mean-square velocity is 1.83 × 10⁵ m/s.", "The resistivity times λ is 2900 × 10⁻¹⁶ Ω m² along a, 3100 along b and 4000 along c, with a harmonic mean of 3300. A product of over 999 isn't given as a value, since it is only rough, and the k-mesh's noise can make it far too low.", "The mean plasma frequency is 0.10 eV for the majority spin and 0.14 eV for the minority spin, which add in squares. In these sums the two spins have 0.01 and 0.01 states per eV and atom, with root-mean-square velocities of 1.38 and 2.28 × 10⁵ m/s. With one relaxation time, the current's spin polarisation is 36%, in favour of the minority spin.", "With under 0.02 states per eV and atom at the Fermi level the sums are unsure, since the k-meshes may miss or misjudge such small pockets of carriers. The valence and conduction bands overlap by next to nothing, if at all, so the number of carriers depends strongly on the temperature.", "A plasma frequency under 0.2 eV may be mostly the k-mesh's noise.", "The remaining notes are on the crystal's structure and ground state.", "The magnetic order is undecided, since a rougher run with opposed spins, which are slight within the atomic spheres, ended near or below parallel spins and wasn't followed up.", "The ground state's bands, in r²SCAN+rVV10, touch or overlap only slightly, and that functional can close a real gap."]}, "run_times": {"this_property": ["r²SCAN+rVV10 single point with band energies, 5 runs (14 atoms, 192 k-points, spin-polarised): from 50 s (bands at 40 k-points) to 2.5 min (bands at 320 k-points) on 16 vCPUs (Intel Xeon), summing to 8.0 min.", "BoltzTraP2, band interpolation and Boltzmann transport, 3 runs (14 atoms): from 2 s (6 bands, 40 irreducible k-points) to 2 s (7 bands, 220 irreducible k-points) on 4 vCPUs (AMD EPYC), summing to 6 s.", "Together these used 2.1 vCPU-hours."]}}